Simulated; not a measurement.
{"series": "Core levels after adsorption of water and the alcohols, ROH, on bare zinc-blende ZnS(110)", "what_changes": "the group R", "about": "These values are gathered from the members' own records, and the series may have further members that aren't given here. A pair of members is compared in the methods that have both. The methods disagree on it if two put it in opposite orders, each by more than any stated margin, and it's otherwise too close to tell if one is within that margin. Signs are counted likewise. A percentage is null where the mean size is within the margin. Agreement between methods doesn't show that they're right.", "quantities": [{"quantity": "O 1s binding energy from the clean face's vacuum level, in eV", "methods_and_checks": ["Plane-wave PAW DFT in VASP 6.6.1, as the difference of total energies with and without a core hole, corrected on a surface for the hole's periodic images. Each functional takes the same structure, which r²SCAN+rVV10 in our DFT code relaxed, mostly from a learned potential's proposal. Each element's binding energies are tied to one measured line, so the functionals' agreement on their size shows little, and it's their changes between members that test them. The runs have a frozen core, and on our test molecules r²SCAN's 2p shifts of Al, Si, P and S were on average 6 to 7% larger than all-electron PySCF's, by up to 0.6 eV, and some metals' were off by as large a share or more. A small shift whose initial- and final-state parts nearly cancel can be off by a larger one. A member with unlike atoms of an element gives the sort that its note names. Unless the quantity names an element, that atom can be of another element from one member to the next, as the one that binds comes first. Outside metals each face has its own zero, its vacuum level, so a change of binding energy between faces includes that of their potentials, and spectra wouldn't show it as it stands. Members can differ in their site and coverage, and their own records have the known errors."], "members": [{"member": "MeOH", "note": "1s of O in MeOH, bonded to H and C, and to Zn of the surface; its sort is unchecked against measurements", "r²SCAN": 538.85, "HSE06": 538.84, "PBEsol": 538.82}, {"member": "EtOH", "note": "1s of O in EtOH, bonded to H and C, and to Zn of the surface; its sort is unchecked against measurements", "r²SCAN": 538.68, "HSE06": 538.66, "PBEsol": 538.65}], "agreement": {"margin": 0.1, "all methods": {"on_each_member's_sign": {"agree": 2, "disagree": 0}, "on_each_pair's_order": {"agree": 1, "disagree": 0}}, "HSE06 against r²SCAN": {"on_each_member's_sign": {"agree": 2, "disagree": 0}, "on_each_pair's_order": {"agree": 1, "disagree": 0}, "mean_difference": -0.015, "mean_absolute_difference_as_percent_of_the_mean_size": 0.0, "mean_absolute_difference_in_changes_between_members_as_percent_of_their_mean_size": 5.9}, "PBEsol against r²SCAN": {"on_each_member's_sign": {"agree": 2, "disagree": 0}, "on_each_pair's_order": {"agree": 1, "disagree": 0}, "mean_difference": -0.03, "mean_absolute_difference_as_percent_of_the_mean_size": 0.0, "mean_absolute_difference_in_changes_between_members_as_percent_of_their_mean_size": 0.0}}}, {"quantity": "shift of the named atom's line from the free molecule's, in eV", "methods_and_checks": ["Plane-wave PAW DFT in VASP 6.6.1, as the difference of total energies with and without a core hole, corrected on a surface for the hole's periodic images. Each functional takes the same structure, which r²SCAN+rVV10 in our DFT code relaxed, mostly from a learned potential's proposal. Each element's binding energies are tied to one measured line, so the functionals' agreement on their size shows little, and it's their changes between members that test them. The runs have a frozen core, and on our test molecules r²SCAN's 2p shifts of Al, Si, P and S were on average 6 to 7% larger than all-electron PySCF's, by up to 0.6 eV, and some metals' were off by as large a share or more. A small shift whose initial- and final-state parts nearly cancel can be off by a larger one. A member with unlike atoms of an element gives the sort that its note names. Unless the quantity names an element, that atom can be of another element from one member to the next, as the one that binds comes first. Outside metals each face has its own zero, its vacuum level, so a change of binding energy between faces includes that of their potentials, and spectra wouldn't show it as it stands. Members can differ in their site and coverage, and their own records have the known errors."], "members": [{"member": "MeOH", "note": "1s of O in MeOH, bonded to H and C, and to Zn of the surface; counted from free MeOH's O bonded to H and C; its sort is unchecked against measurements", "r²SCAN": -0.25, "HSE06": -0.26, "PBEsol": -0.36}, {"member": "EtOH", "note": "1s of O in EtOH, bonded to H and C, and to Zn of the surface; counted from free EtOH's O bonded to H and C; its sort is unchecked against measurements", "r²SCAN": -0.09, "HSE06": -0.1, "PBEsol": -0.19}], "agreement": {"margin": 0.1, "all methods": {"on_each_member's_sign": {"agree": 1, "disagree": 0, "too_close_to_tell": 1}, "on_each_pair's_order": {"agree": 1, "disagree": 0}}, "HSE06 against r²SCAN": {"on_each_member's_sign": {"agree": 1, "disagree": 0, "too_close_to_tell": 1}, "on_each_pair's_order": {"agree": 1, "disagree": 0}, "mean_difference": -0.01, "mean_absolute_difference_as_percent_of_the_mean_size": 5.9, "mean_absolute_difference_in_changes_between_members_as_percent_of_their_mean_size": 0.0}, "PBEsol against r²SCAN": {"on_each_member's_sign": {"agree": 1, "disagree": 0, "too_close_to_tell": 1}, "on_each_pair's_order": {"agree": 1, "disagree": 0}, "mean_difference": -0.105, "mean_absolute_difference_as_percent_of_the_mean_size": 61.8, "mean_absolute_difference_in_changes_between_members_as_percent_of_their_mean_size": 6.2}}}, {"quantity": "C 1s binding energy from the clean face's vacuum level, in eV", "methods_and_checks": ["Plane-wave PAW DFT in VASP 6.6.1, as the difference of total energies with and without a core hole, corrected on a surface for the hole's periodic images. Each functional takes the same structure, which r²SCAN+rVV10 in our DFT code relaxed, mostly from a learned potential's proposal. Each element's binding energies are tied to one measured line, so the functionals' agreement on their size shows little, and it's their changes between members that test them. The runs have a frozen core, and on our test molecules r²SCAN's 2p shifts of Al, Si, P and S were on average 6 to 7% larger than all-electron PySCF's, by up to 0.6 eV, and some metals' were off by as large a share or more. A small shift whose initial- and final-state parts nearly cancel can be off by a larger one. A member with unlike atoms of an element gives the sort that its note names. Unless the quantity names an element, that atom can be of another element from one member to the next, as the one that binds comes first. Outside metals each face has its own zero, its vacuum level, so a change of binding energy between faces includes that of their potentials, and spectra wouldn't show it as it stands. Members can differ in their site and coverage, and their own records have the known errors."], "members": [{"member": "MeOH", "note": "1s of C in MeOH, bonded to 3 H and O; its sort is unchecked against measurements", "r²SCAN": 292.08, "HSE06": 292.12, "PBEsol": 291.95}, {"member": "EtOH", "note": "1s of C in EtOH, bonded to 2 H, O and C; its sort is unchecked against measurements", "r²SCAN": 292.03, "HSE06": 292.08, "PBEsol": 291.95}], "agreement": {"margin": 0.1, "all methods": {"on_each_member's_sign": {"agree": 2, "disagree": 0}, "on_each_pair's_order": {"agree": 0, "disagree": 0, "too_close_to_tell": 1}}, "HSE06 against r²SCAN": {"on_each_member's_sign": {"agree": 2, "disagree": 0}, "on_each_pair's_order": {"agree": 0, "disagree": 0, "too_close_to_tell": 1}, "mean_difference": 0.045, "mean_absolute_difference_as_percent_of_the_mean_size": 0.0, "mean_absolute_difference_in_changes_between_members_as_percent_of_their_mean_size": null}, "PBEsol against r²SCAN": {"on_each_member's_sign": {"agree": 2, "disagree": 0}, "on_each_pair's_order": {"agree": 0, "disagree": 0, "too_close_to_tell": 1}, "mean_difference": -0.105, "mean_absolute_difference_as_percent_of_the_mean_size": 0.0, "mean_absolute_difference_in_changes_between_members_as_percent_of_their_mean_size": null}}}, {"quantity": "shift from the substrate's own line, of a surface atom that the species has changed, in eV", "methods_and_checks": ["Plane-wave PAW DFT in VASP 6.6.1, as the difference of total energies with and without a core hole, corrected on a surface for the hole's periodic images. Each functional takes the same structure, which r²SCAN+rVV10 in our DFT code relaxed, mostly from a learned potential's proposal. Each element's binding energies are tied to one measured line, so the functionals' agreement on their size shows little, and it's their changes between members that test them. The runs have a frozen core, and on our test molecules r²SCAN's 2p shifts of Al, Si, P and S were on average 6 to 7% larger than all-electron PySCF's, by up to 0.6 eV, and some metals' were off by as large a share or more. A small shift whose initial- and final-state parts nearly cancel can be off by a larger one. A member with unlike atoms of an element gives the sort that its note names. Unless the quantity names an element, that atom can be of another element from one member to the next, as the one that binds comes first. Outside metals each face has its own zero, its vacuum level, so a change of binding energy between faces includes that of their potentials, and spectra wouldn't show it as it stands. Members can differ in their site and coverage, and their own records have the known errors."], "members": [{"member": "MeOH", "note": "2p3/2 of surface Zn bonded to 3 S, and to O of the species; its sort is unchecked against measurements", "r²SCAN": -0.18, "HSE06": -0.17, "PBEsol": -0.15}, {"member": "EtOH", "note": "2p3/2 of surface Zn bonded to 3 S, and to O of the species; its sort is unchecked against measurements", "r²SCAN": -0.21, "HSE06": -0.2, "PBEsol": -0.18}], "agreement": {"margin": 0.1, "all methods": {"on_each_member's_sign": {"agree": 2, "disagree": 0}, "on_each_pair's_order": {"agree": 0, "disagree": 0, "too_close_to_tell": 1}}, "HSE06 against r²SCAN": {"on_each_member's_sign": {"agree": 2, "disagree": 0}, "on_each_pair's_order": {"agree": 0, "disagree": 0, "too_close_to_tell": 1}, "mean_difference": 0.01, "mean_absolute_difference_as_percent_of_the_mean_size": 5.1, "mean_absolute_difference_in_changes_between_members_as_percent_of_their_mean_size": null}, "PBEsol against r²SCAN": {"on_each_member's_sign": {"agree": 2, "disagree": 0}, "on_each_pair's_order": {"agree": 0, "disagree": 0, "too_close_to_tell": 1}, "mean_difference": 0.03, "mean_absolute_difference_as_percent_of_the_mean_size": 15.4, "mean_absolute_difference_in_changes_between_members_as_percent_of_their_mean_size": null}}}]}